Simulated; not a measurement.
{"formula": "Na3Sm2YS6", "space_group": "C2/m", "property": "relaxed structure and formation energy", "method": {"name": "r²SCAN", "program": "our DFT code", "known_error": "On compounds of trivalent lanthanides with 4f in the core in our tests, it missed measured volumes by 1.5% and five formation enthalpies by 0.1 eV per atom on average. Its competing phases and elements may have used any of our builds. Put on one zero, their energies agreed within 0.13 meV per atom in nine of ten, but about one magnetic run in fifty ended in another state."}, "notes": ["A learned potential took the relaxation's first steps, and DFT finished it. No distortion of lower symmetry was looked for, except any that an order of spins or orbitals brings, so the crystal may be unstable against one.", "The hull is built from a list of measured and predicted phases of these elements, in the same method. Most of those were relaxed by a learned potential and then loosely by DFT, which in a few left the potential's cell as it was.", "A label such as Na1 counts that element's sites, in the structure's order.", "Our list of phases has no other structure of this formula, so none was compared.", "Sm is calculated as trivalent, with its 4f electrons held in the core, so their moment and levels are left out. Its PAW file is pslibrary's, regenerated with an added f projector that was set by agreement with VASP.", "Holding 4f in the core leaves false steps in formation energy from one lanthanide to the next. The energy above the hull mostly cancels these steps. A frozen 4f shell overstates the lanthanides' contraction. In our r²SCAN tests against measured cells, insulators' volumes were typically 2% too large with Pr or Nd and 1 to 2% too small with Dy to Tm, against 0.5% too large with Y, La or Lu. Sm's empty 4f level may really lie below the conduction band, and narrow the gap.", "The gap in r²SCAN is usually too narrow, unless a real 4f level lies inside it."], "structure": {"cell": {"a": 6.987, "b": 12.104, "c": 7.028, "beta": 109.36}, "sites": [["Na", "2a", 0, 0, 0], ["Na", "4g", 0, 0.3333, 0], ["Sm", "4h", 0, 0.1666, 0.5], ["Y", "2d", 0, 0.5, 0.5], ["S", "4i", 0.2488, 0, 0.7308], ["S", "8j", 0.2413, 0.3358, 0.7315]], "relaxed_in": "r²SCAN", "before_relaxation": {"source": "a calculated one from the Alexandria database", "space_group": "C2/m", "cell": {"a": 7.013, "b": 12.145, "c": 7.087, "beta": 109.26}, "sites": [["Na", "2a", 0, 0, 0], ["Na", "4g", 0, 0.3333, 0], ["Sm", "4h", 0, 0.1666, 0.5], ["Y", "2d", 0, 0.5, 0.5], ["S", "4i", 0.2481, 0, 0.7292], ["S", "8j", 0.2408, 0.3358, 0.7299]]}}, "values": {"formation_energy_eV_per_atom": -2.121, "energy_above_hull_meV_per_atom": 1, "band_gap_eV": 2.61, "gap_is_direct": false, "least_direct_gap_eV": 2.92, "density_g_per_cm3": 3.86, "volume_Å3_per_atom": 23.36, "magnetic_order_without_4f_moments": "none", "dimensions_of_bonding": 3, "is_polar": false, "nearest_neighbours_Å": {"Y–S": 2.76, "Sm–S": 2.8, "Na–S": 2.92}, "neighbours": {"Na1": "6 S (4 at 2.92 and 2 at 2.96 Å) [NaS₆ octahedron, angles 86 to 94°]", "Na2": "6 S (4 at 2.92 and 2 at 2.96 Å) [NaS₆ octahedron, angles 86 to 93°]", "Sm": "6 S at 2.80 Å [SmS₆ octahedron, angles 86 to 93°]", "Y": "6 S at 2.76 Å [YS₆ octahedron]", "S1": "1 Y at 2.76 Å, 2 Sm at 2.80 Å and 3 Na (2 at 2.92 and 1 at 2.96 Å)", "S2": "1 Y at 2.76 Å, 2 Sm at 2.80 Å and 3 Na (2 at 2.92 and 1 at 2.96 Å)"}, "lowest_mixture_of_other_formulas": [{"formula": "NaSmS2", "space_group": "R-3m", "share_of_atoms": 0.667, "formation_energy_eV_per_atom": -2.111, "structure_is_from": "the Materials Project"}, {"formula": "NaYS2", "space_group": "R-3m", "share_of_atoms": 0.333, "formation_energy_eV_per_atom": -2.146, "structure_is_from": "the Materials Project"}], "energy_above_that_mixture_meV_per_atom": 1}, "notes_on_the_results": {"notes": ["Through its 6 S, each Na shares edges with 6 Na, 4 Sm and 2 Y, and corners with 4 Sm and 2 Y. Through its 6 S, Sm shares edges with 6 Na, 3 Sm and 3 Y, and corners with 6 Na. Through its 6 S, Y shares edges with 6 Na and 6 Sm, and corners with 6 Na.", "The formation energy is relative to bcc Na, rhombohedral Sm, hcp Y (ferromagnetic in r²SCAN, unlike the real metal; the moments lower that metal by about 40 meV per Y atom) and orthorhombic S₈.", "No moments survive from a start with parallel spins.", "The band gap is indirect, from Γ to the zone-boundary point k = (0.5, 0.5, −0.5). The least direct gap lies at the zone-boundary point k = (0.5, 0.5, −0.5). Here k is in the reciprocal axes of the conventional cell."]}, "run_times": {"relaxation_and_ground_state": ["The learned potential PET-OMat, first guess at the structure, which DFT may not use (12 atoms): 12 s on 4 vCPUs (AMD EPYC).", "Our DFT code, r²SCAN single point, 2 runs (12 atoms): 13 s (32 k-points, spin-polarised) and 36 s (135 k-points) on 4 vCPUs (Intel Xeon).", "Our DFT code, r²SCAN relaxation (12 atoms, 32 k-points, 6 steps): 21 s on 4 vCPUs (Intel Xeon).", "Our DFT code, r²SCAN single point with band energies (12 atoms, 36 k-points, bands at 65 k-points): 12 s on 16 vCPUs (Intel Xeon).", "Our DFT code, r²SCAN single point with band energies, 2 runs (12 atoms, 36 k-points): 14 s (bands at 18 k-points) and 21 s (bands at 15 k-points) on 4 vCPUs (Intel Xeon).", "Together these used 11 vCPU-minutes."]}}